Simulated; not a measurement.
{"formula": "La3Pd4Zn4", "space_group": "Immm", "property": "surface energy and work function", "of": {"face": "(0 0 1)", "termination": "Pd, with 2 Zn at 0.63 Å beneath it as cut"}, "method": {"name": "r²SCAN on a slab", "program": "dft", "known_error": "In our r²SCAN tests, work functions were 0.2 eV too low on average and up to 0.7 (37 faces of 16 crystals), and five elements' mean surface energies within 21% of measurement; compounds' are untested."}, "notes": ["The surface stress is rough: in our test on one face of a metal, it went from 0.8 to 1.9 N/m with the mesh and the thickness.", "The cut breaks 12.8 La–Pd (3.05 Å), 12.8 La–Zn (3.17 Å), 12.8 Pd–Zn (2.81 Å) and 12.8 Zn–Zn (3.19 Å) bonds per nm², for the two new faces together.", "The slab is bare and stoichiometric. A learned potential (PET-OMat) chose its cut and starting positions, from which r²SCAN relaxed it. A reconstruction may have been missed, and no other thickness was tried."], "structure": {"cell": {"a": 4.198, "b": 7.426, "c": 14.443}, "sites": [["La", "2a", 0, 0, 0], ["La", "4j", 0.5, 0, 0.3697], ["Pd", "4h", 0, 0.1981, 0.5], ["Pd", "4i", 0, 0, 0.2162], ["Zn", "8l", 0, 0.3103, 0.3272]], "relaxed_in": "r²SCAN", "starting_structure": "a calculated one from the Materials Project", "slab": {"atoms": 22, "thickness_A": 14.4, "surface_cell": {"a": 4.2, "b": 7.43, "gamma": 90.0}}}, "values": {"surface_energy_J_per_m2": 1.08, "work_function_eV": 3.79, "tensile_surface_stress_averaged_over_directions_N_per_m": -0.1, "outer_atoms_move_out_from_slab_middle_A": {"Pd": -0.32}}, "ground_state": {"method": "r²SCAN", "program": "dft", "energy_above_hull_meV_per_atom": 0, "magnetic_order": "none"}, "notes_on_the_results": {"notes": ["Another cut of this face gives 1.08 J/m², as the mean of its two sides."]}, "run_times": {"this_property": ["The learned potential PET-OMat, first guess at the structure, which DFT may not use (11 atoms): 7 s on 4 vCPUs (AMD EPYC).", "The learned potential PET-OMat, screening and relaxations of candidate slabs, 4 runs (at most 112 atoms): from 29 s (1 face) to 5.0 min (13 faces) on 16 vCPUs, summing to 7.2 min.", "r²SCAN relaxation in a fixed cell, 4 runs (cell with vacuum): from 17 s (22 atoms, 45 k-points, 5 steps) to 70 s (55 atoms, 15 k-points, 6 steps) on 16 vCPUs (AMD EPYC), summing to 2.8 min.", "r²SCAN single point, 7 runs: from 31 s (22 atoms, 104 k-points, cell with vacuum) to 81 s (11 atoms, 992 k-points) on 16 vCPUs (AMD EPYC), summing to 6.4 min.", "Together these used 4.4 vCPU-hours.", "These runs were for 4 cuts of its faces together."]}}